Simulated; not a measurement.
{"property": "formation energy and charge levels of a defect in a 2D semiconductor or insulator", "host": "monolayer PtSe₂ (1T)", "formula": "PtSe2", "defect": "vanadium (V) on a site of Pt beside an adatom of H", "symbol": "V_Pt–H_ad", "series": ["Atoms on a site of Pt, beside an adatom of H, in monolayer PtSe₂, with what is put in changing", "Monolayers with V on the site of a cation beside H as an adatom, with the host changing"], "method": "Plane-wave PAW DFT in our DFT code, on a free-standing monolayer that repeats only in its plane, with no symmetry and no vibrations. r²SCAN+rVV10 made 133 rough relaxations in a cell of 36 sites at one k-point, from different sites, remade bonds, random moves and net spins, and from the lowest neutral shapes among 120 relaxations in a learned potential. The search had no starts from the learned potential PET-MAD. In 3,051 other cases its starts gave a neutral form over 0.1 eV (4% of a typical gap) below the other first starts' in 1.0%, and such a form of another defect in 2.4%. That test covered only neutral states. r²SCAN+rVV10 relaxed the lowest few at each charge in the main cell of 75 sites at Γ, and HSE06, which has no dispersion here, relaxed the lowest few of those, and each charge's shape at the next. r²SCAN+rVV10 also tried HSE06's lowest. rev-vdW-DF2 relaxed only r²SCAN+rVV10's lowest, or failing that HSE06's. Each of these three functionals has its own lattice, which is held. Forces were brought under 0.025 eV/Å. The charges from −2 to +2 were tried. The screened hybrid is a single point on HSE06's structure. It is r²SCAN with a share of exact exchange that follows the sheet's calculated screening, from 6% at short range to 100% at long range. Spin–orbit coupling is only in the values that name it, which are single points with any moment along the normal. Each listed charge's lowest state in the main cell was tested by our DFT code's search for lower electronic states. A charged cell is corrected to a lone defect by our own form of the dielectric-slab correction (after Komsa and others, Phys. Rev. X 4, 031044), with r²SCAN+rVV10's static polarisabilities and the far atoms' potentials.", "lab_check_and_known_error": "This kind missed its lab check for levels, sites and ionisation energies, and passed it for the type of doping. The levels were measured by tunnelling in Mo and W dichalcogenides on substrates, while these sheets are free, and are themselves uncertain by 0.1 to 0.35 eV. With spin–orbit shifts added, HSE06's one-electron levels missed 21 measured depths by 0.30 eV on average (14% of the gap, against a mark of 10%), mostly by being shallower, and ordered 87% of clearly different pairs rightly. Its charge transition levels missed 12 by 0.29 eV (15%), the screened hybrid's by 0.27 (14%), and both ordered only 55% rightly. HSE06 had the measured type of doping in 24 of 26 cases, and the site, shape or spin in 10 of 14, some of them measured on thicker crystals, and two hosts' ionisation energies missed by 3% on average. Before doubtful measurements were set aside those were 25 of 29, 10 of 15 and, for three hosts, 6%. No formation energy was checked against a measurement. In r²SCAN+rVV10, and mostly in Mo and W dichalcogenides, a cell about twice as large moved formation energies and levels by 0.02 eV on average (under 1% of the mean energy or gap), though a shallow carrier's can move by 0.2. In that functional VASP repeated 49 formation energies to 0.02 eV on average (0.7% of their mean size), and 99 levels to under 0.01 eV (0.3% of the gap). In 59 cases from across this kind, a search with three times the starts found an HSE06 state that was over 0.1 eV lower (4% of a typical gap) at 10 of 195 charges, by up to 0.85 eV, though at none in a Mo or W dichalcogenide.", "definitions": "A defect counts as named while its guests stay near their sites and no other atom leaves its own by most of a bond. Other defects of the same atoms, such as swaps, weren't searched in full. Charge transition levels are thermodynamic, between the lowest shapes and spins found at each charge, and include the weakly screened energy of charging a sheet in vacuum. Of the band gaps, only the screened hybrid's and G₀W₀'s have that energy too, so a level just beyond another method's edge (a negative depth) can be inside a free sheet's gap. The screened hybrid's depths can be a few tenths of an eV too large, as its gap is mostly wider than G₀W₀'s and lacks spin–orbit coupling. A substrate or a dielectric would narrow the gap, and make donors and acceptors shallower. A carrier spreads over the cell if its mean weight on the outer half of the atoms is over 60% of that on all. A charge that is only such a carrier isn't counted, and a method that doesn't hold a charge has no value for its levels. A defect that is positive at mid-gap acts as a donor, and one that is negative as an acceptor, while a neutral one may still be a deep trap. There two charges are given where a level lies within 0.1 eV, and a neutral defect's spread carrier counts as given up. The screening length is 2π times the in-plane polarisability. One-electron levels are Kohn–Sham eigenvalues above that method's valence band, aligned by the far atoms with no charge correction. They're among the ten bands on either side of the last filled one, less those that spread over the cell. Without spin or spin–orbit coupling each holds two electrons. HSE06's solid reservoirs have r²SCAN+rVV10's cells, which are scaled to its own minimum unless they hold layers, chains or molecules. In a limit that is rich in one of the host's elements, the monolayer sets the other's, and no further compound is considered. A method in which the monolayer is unstable against its elements has no such limits. Heights count from the bent sheet, and nearest atoms are in Å from the defect's middle, with z along the normal. Moments are Hirshfeld's. A small v is a vacancy.", "notes": ["HSE06 suits metals poorly, so its formation energies that rest on metallic Pt are less sure, though the levels don't rest on that. In HSE06, r²SCAN+rVV10 and rev-vdW-DF2 that metal has a cohesion of about 4.9, 6.1 and 5.9 eV an atom.", "HSE06 suits metals poorly, so its formation energies that rest on metallic vanadium are less sure, though the levels don't rest on that. In HSE06, r²SCAN+rVV10 and rev-vdW-DF2 that metal has a cohesion of about 3.5, 4.9 and 5.6 eV an atom.", "V_Pt–H_ad(0) is counted, in r²SCAN+rVV10 and the runs that start from it, with another shape. There: One V lies 0.24 Å along the normal and 0.60 Å sideways from a site of Pt, with 5 Se at 2.35, 2.50 (×2) and 2.58 (×2) Å and 2 Pt at 3.15 Å. From it, that site's other neighbours are 1 Se at 3.43 Å. One H lies 1.21 Å beyond the sheet's outer plane of atoms, leaning from its nearest atom, with 1 Se at 1.49 Å. The sheet bends by 0.2 Å across the cell. The V and the H are 4.90 Å apart.", "In HSE06 the level to the charge +2 lies well inside the valence band, and isn't listed.", "In HSE06 the level to the charge -2 lies well inside the conduction band, and isn't listed."], "host_values": {"lattice_constants_Å": {"HSE06": [3.692], "r²SCAN+rVV10": [3.684], "rev-vdW-DF2": [3.719]}, "bonds_in_HSE06_Å": {"Pt–Se": [2.5]}, "band_gap_eV": {"HSE06": 1.98, "screened hybrid": 2.47, "r²SCAN+rVV10": 1.57, "rev-vdW-DF2": 1.3, "r²SCAN+rVV10 with spin–orbit coupling": 1.4, "G₀W₀ from r²SCAN, on HSE06's structure": 2.35}, "valence_band_from_the_vacuum_eV": {"HSE06": -6.13, "screened hybrid": -6.44, "r²SCAN+rVV10": -5.95, "rev-vdW-DF2": -5.86, "r²SCAN+rVV10 with spin–orbit coupling": -5.75}, "static_screening_length_in_r²SCAN+rVV10_Å": 45.9, "formation_energy_eV_per_formula_unit": {"HSE06": -1.55, "r²SCAN+rVV10": -1.06, "rev-vdW-DF2": -0.88}}, "formation_energy_when_neutral_eV": {"caution": "Some of these results are doubtful; see the notes after them.", "from non-magnetic bcc V, H₂ gas and fcc Pt": {"HSE06": -0.78, "r²SCAN+rVV10": -0.49, "rev-vdW-DF2": -0.02}, "on the two limits": "They are lower bounds, since a guest's own compounds with the host's elements may form first, which can raise them by several eV.", "Pt-rich, with V from non-magnetic bcc V and H from H₂ gas": {"HSE06": -0.78, "r²SCAN+rVV10": -0.49, "rev-vdW-DF2": -0.02}, "Se-rich, with V from non-magnetic bcc V and H from H₂ gas": {"HSE06": -2.34, "r²SCAN+rVV10": -1.55, "rev-vdW-DF2": -0.9}, "notes_on_the_results": {"caution": ["At the charge 0, r²SCAN+rVV10 has another shape or spin than HSE06, and rev-vdW-DF2 starts from that."]}}, "energy_to_part_it_into_its_two_neutral_defects_eV": {"HSE06": 0.98, "r²SCAN+rVV10": 0.72, "rev-vdW-DF2": 0.63}, "charge_with_the_Fermi_level_at_mid_gap": {"HSE06": "0", "screened hybrid": "0", "r²SCAN+rVV10": "0", "rev-vdW-DF2": "0"}, "charges_stable_within_the_gap": {"HSE06": [1, 0, -1], "screened hybrid": [1, 0, -1]}, "charge_transition_levels": [{"transition": "(+1/0)", "caution": "Some of these results are doubtful; see the notes after them.", "from_the_vacuum_eV": {"HSE06": -5.63, "screened hybrid": -5.42, "r²SCAN+rVV10": -5.39, "rev-vdW-DF2": -5.34, "r²SCAN+rVV10 with spin–orbit coupling": -5.39}, "above_the_valence_band_eV": {"HSE06": 0.5, "screened hybrid": 1.03, "r²SCAN+rVV10": 0.56, "rev-vdW-DF2": 0.52, "r²SCAN+rVV10 with spin–orbit coupling": 0.36}, "below_the_conduction_band_eV": {"HSE06": 1.48, "screened hybrid": 1.45, "r²SCAN+rVV10": 1.02, "rev-vdW-DF2": 0.78, "r²SCAN+rVV10 with spin–orbit coupling": 1.04}, "notes_on_the_results": {"caution": ["At the charge 0, r²SCAN+rVV10 has another shape or spin than HSE06, and rev-vdW-DF2 starts from that."]}}, {"transition": "(0/-1)", "caution": "Some of these results are doubtful; see the notes after them.", "from_the_vacuum_eV": {"HSE06": -4.43, "screened hybrid": -4.46, "r²SCAN+rVV10": -4.32, "rev-vdW-DF2": -4.18, "r²SCAN+rVV10 with spin–orbit coupling": -4.32}, "above_the_valence_band_eV": {"HSE06": 1.7, "screened hybrid": 1.98, "r²SCAN+rVV10": 1.63, "rev-vdW-DF2": 1.68, "r²SCAN+rVV10 with spin–orbit coupling": 1.43}, "below_the_conduction_band_eV": {"HSE06": 0.28, "screened hybrid": 0.49, "r²SCAN+rVV10": -0.06, "rev-vdW-DF2": -0.38, "r²SCAN+rVV10 with spin–orbit coupling": -0.03}, "notes_on_the_results": {"caution": ["At the charge 0, r²SCAN+rVV10 has another shape or spin than HSE06, and rev-vdW-DF2 starts from that."]}}], "agreement_of_the_methods": "HSE06, r²SCAN+rVV10 and rev-vdW-DF2 agree on the sign of the formation energy from the elements, and span 0.76 eV, or 97% of the largest. HSE06, screened hybrid, r²SCAN+rVV10 and rev-vdW-DF2 agree on its charge at mid-gap. From the vacuum, the 4 functionals' (+1/0) levels span 0.29 eV, or 15% of HSE06's gap. From the vacuum, the 4 functionals' (0/-1) levels span 0.28 eV, or 14% of HSE06's gap.", "states": [{"charge": 1, "method": "HSE06", "net_spin_μB": 1, "structure": "One V lies 0.33 Å along the normal and 0.60 Å sideways from a site of Pt, with 5 Se at 2.32, 2.47 (×2) and 2.54 (×2) Å and 2 Pt at 3.18 Å. From it, that site's other neighbours are 1 Se at 3.52 Å. One H lies 1.24 Å beyond the sheet's outer plane of atoms, leaning from its nearest atom, with 1 Se at 1.48 Å. The sheet bends by 0.2 Å across the cell. The V and the H are 4.98 Å apart.", "largest_moments_μB": ["V 1.33", "Se -0.09", "Se -0.06", "Se -0.06", "Se -0.05", "Se -0.05"], "Bader_charges_e": ["V +1.43", "H -0.06"], "one_electron_levels_in_the_gap_eV": {"HSE06": ["1.40: up, empty, 49% on Se, 32% on V, 19% on Pt", "1.73: up, empty, 47% on Se, 29% on V, 23% on Pt", "1.92: up, empty, 46% on Se, 29% on V, 25% on Pt", "1.71: down, empty, 53% on Se, 29% on Pt, 17% on V"], "r²SCAN+rVV10 with spin–orbit coupling": ["0.77: empty", "1.05: empty", "1.10: empty", "1.28 (×2): empty"]}, "charge_correction_eV": 0.75, "nearest_atoms": ["V 1.73 1.00 -0.33", "H -1.73 -1.00 2.64", "Se -0.80 -0.46 1.63", "Se 3.32 1.92 -1.75", "Se -0.56 1.69 -1.17", "Se 1.18 -1.33 -1.18", "Se 1.29 2.80 1.30", "Se 3.08 -0.28 1.30", "Se -2.49 -3.60 1.38", "Se -4.36 -0.35 1.38", "Pt -0.65 -2.48 0.15", "Pt -2.47 0.68 0.16", "Pt 4.89 0.73 -0.12", "Pt 3.08 3.88 -0.12", "Pt -0.60 3.87 0.05", "Pt 3.05 -2.45 0.05"], "next_states_found": [{"higher_by_eV": {"HSE06": 0.12}, "net_spin_μB": 1, "structure": "One V lies 0.34 Å along the normal and 0.58 Å sideways from a site of Pt, with 5 Se at 2.32, 2.48 (×2) and 2.53 (×2) Å and 2 Pt at 3.19 Å. From it, that site's other neighbours are 1 Se at 3.78 Å. One H lies 1.60 Å along the normal and 1.08 Å sideways from a site of Pt, with 1 Se at 1.48 Å. The sheet bends by 0.2 Å across the cell. The V and the H are 2.61 Å apart."}]}, {"charge": 0, "method": "HSE06", "net_spin_μB": 2, "structure": "One V lies 0.07 Å along the normal and 0.29 Å sideways from a site of Pt, with 6 Se at 2.45, 2.54 (×2), 2.61 (×2) and 2.77 Å and 2 Pt at 3.45 Å. One H lies 1.34 Å beyond the sheet's outer plane of atoms, leaning from its nearest atom, with 1 Se at 1.48 Å. The V and the H are 4.01 Å apart.", "largest_moments_μB": ["V 1.94"], "Bader_charges_e": ["V +1.44", "H -0.05"], "one_electron_levels_in_the_gap_eV": {"HSE06": ["0.20: up, filled, 74% on Se, 15% on V, 11% on Pt", "1.91: up, empty, 47% on Se, 27% on Pt, 26% on V"], "r²SCAN+rVV10 with spin–orbit coupling": ["0.20: filled", "0.67: filled", "1.28: empty", "1.34: empty"]}, "nearest_atoms": ["V 1.27 0.73 -0.07", "H -1.27 -0.73 2.67", "Se -0.82 -0.48 1.28", "Se 3.00 1.73 -1.50", "Se -0.84 1.66 -1.29", "Se 1.02 -1.56 -1.29", "Se 2.96 -0.49 1.39", "Se 1.06 2.81 1.39", "Pt -0.84 -2.62 0.05", "Pt -2.69 0.59 0.05", "Pt 4.72 0.60 -0.03", "Pt 2.88 3.79 -0.03", "Se -2.69 -3.69 1.34", "Se -4.55 -0.48 1.34", "Pt -0.82 3.78 0.04", "Pt 2.87 -2.60 0.04"], "next_states_found": [{"higher_by_eV": {"HSE06": 0.11}, "net_spin_μB": 2, "structure": "One V lies 0.22 Å along the normal and 0.36 Å sideways from a site of Pt, with 5 Se at 2.43, 2.55 (×2) and 2.58 (×2) Å and 2 Pt at 3.39 Å. From it, that site's other neighbours are 1 Se at 3.45 Å. One H lies 1.63 Å along the normal and 1.03 Å sideways from a site of Pt, with 1 Se at 1.49 Å. The sheet bends by 0.1 Å across the cell. The V and the H are 2.35 Å apart."}]}, {"charge": -1, "method": "HSE06", "net_spin_μB": 3, "structure": "One V lies 0.15 Å sideways from a site of Pt, with 6 Se at 2.55, 2.59 (×2) and 2.64 (×3) Å. One H lies 1.32 Å beyond the sheet's outer plane of atoms, leaning from its nearest atom, with 1 Se at 1.48 Å. The V and the H are 3.90 Å apart.", "largest_moments_μB": ["V 2.59"], "Bader_charges_e": ["V +1.23", "H -0.07"], "one_electron_levels_in_the_gap_eV": {"HSE06": ["0.18: up, filled, 78% on Se, 12% on Pt, 10% on V", "0.68: up, filled, 64% on V, 25% on Se, 10% on Pt", "0.73 (×2): up, filled, 59% on V, 32% on Se, 9% on Pt", "0.17: down, filled, 86% on Se, 12% on Pt", "0.26: down, filled, 83% on Se, 13% on Pt"], "r²SCAN+rVV10 with spin–orbit coupling": ["0.00: filled", "0.15: filled", "0.21: filled", "0.83: filled", "0.89: filled", "0.92: filled"]}, "charge_correction_eV": 0.73, "nearest_atoms": ["V 1.25 0.72 0.01", "H -1.25 -0.72 2.64", "Se -0.76 -0.44 1.27", "Se 3.10 1.79 -1.39", "Se 1.11 -1.56 -1.30", "Se -0.80 1.74 -1.31", "Se 1.15 2.91 1.39", "Se 3.10 -0.46 1.39", "Pt -0.75 -2.58 0.04", "Pt -2.61 0.64 0.04", "Se -4.46 -0.44 1.34", "Se -2.61 -3.65 1.34", "Pt 4.84 0.66 -0.01", "Pt 2.99 3.87 -0.01", "Pt -0.72 3.85 0.03", "Pt 2.97 -2.55 0.03"], "next_states_found": [{"higher_by_eV": {"HSE06": 0.09}, "net_spin_μB": 1, "structure": "One V lies 0.06 Å along the normal from a site of Pt, with 6 Se at 2.57 (×4), 2.58 and 2.66 Å. One H lies 1.23 Å beyond the sheet's outer plane of atoms, leaning from its nearest atom, with 1 Se at 1.49 Å. Of the host's atoms, these have drawn apart: Pt–Se from 2.50 to 3.11 Å. The V and the H are 3.18 Å apart. Its moments are opposed (a broken-symmetry state), so this isn't a true gap between multiplets."}, {"higher_by_eV": {"HSE06": 0.1}, "net_spin_μB": 3, "structure": "One V lies 0.16 Å along the normal and 0.07 Å sideways from a site of Pt, with 1 H at 2.08 Å and 6 Se at 2.55, 2.58 (×2), 2.63 (×2) and 3.09 Å. One H lies 1.63 Å along the normal and 0.95 Å sideways from a site of Pt, with 1 Se at 1.51 Å and 1 V at 2.08 Å. The V and the H are 2.07 Å apart."}]}], "lowest_neutral_shapes_of_the_search": [{"method": "r²SCAN+rVV10, roughly, in the small cell", "above_the_lowest_eV": 0.0, "net_spin_μB": 2, "structure": "One V lies 0.26 Å along the normal and 0.62 Å sideways from a site of Pt, with 5 Se at 2.35, 2.50 (×2) and 2.56 (×2) Å and 2 Pt at 3.14 Å. From it, that site's other neighbours are 1 Se at 3.68 Å. One H lies 1.47 Å along the normal and 1.02 Å sideways from a site of Pt, with 1 Se at 1.50 Å. The V and the H are 2.42 Å apart."}, {"method": "r²SCAN+rVV10, roughly, in the small cell", "above_the_lowest_eV": 0.0, "net_spin_μB": 2, "structure": "One V lies 0.22 Å along the normal and 0.57 Å sideways from a site of Pt, with 5 Se at 2.36, 2.50, 2.52 and 2.58 (×2) Å and 2 Pt at 3.19 Å. From it, that site's other neighbours are 1 Se at 3.34 Å. One H lies 1.22 Å beyond the sheet's outer plane of atoms, leaning from its nearest atom, with 1 Se at 1.48 Å. The V and the H are 4.81 Å apart."}, {"method": "r²SCAN+rVV10, roughly, in the small cell", "above_the_lowest_eV": 0.05, "net_spin_μB": 2, "structure": "One V lies 0.25 Å sideways from a site of Pt, with 6 Se at 2.49 (×2), 2.53, 2.60, 2.63 and 2.71 Å and 1 Pt at 3.46 Å. One H lies 1.34 Å beyond the sheet's outer plane of atoms, leaning from its nearest atom, with 1 Se at 1.48 Å. The V and the H are 4.01 Å apart."}, {"method": "r²SCAN+rVV10, roughly, in the small cell", "above_the_lowest_eV": 0.12, "net_spin_μB": 2, "structure": "One V lies 0.28 Å along the normal and 0.35 Å sideways from a site of Pt, with 5 Se at 2.40, 2.51, 2.53, 2.55 and 2.64 Å and 1 Pt at 3.32 Å. From it, that site's other neighbours are 1 Se at 3.38 Å. One H lies 1.51 Å along the normal and 0.97 Å sideways from a site of Pt, with 1 Se at 1.50 Å. The V and the H are 2.24 Å apart."}], "run_times": ["r²SCAN+rVV10 single point in our DFT code (36 atoms): 16 s on 4 vCPUs (AMD EPYC).", "r²SCAN+rVV10 rough relaxations of the search, up to eight in turn, in our DFT code, 22 runs (37 atoms): 166 to 2,086 s each on 4 vCPUs (AMD EPYC 9755).", "relaxations with a learned potential, and not DFT (37 atoms): 9 s on one shared H100.", "r²SCAN+rVV10 single point in our DFT code, 7 runs (75 to 76 atoms): 33 to 210 s each on 16 vCPUs (AMD EPYC, AMD EPYC 9755).", "r²SCAN+rVV10 relaxation in our DFT code, 16 runs (76 atoms): 163 to 375 s each on 16 vCPUs (AMD EPYC 9755, Intel Xeon 6975P-C).", "HSE06 single point in our DFT code (75 atoms): 195 s on 16 vCPUs (AMD EPYC).", "HSE06 relaxation in our DFT code, 20 runs (76 atoms): 14 to 51 s each on one H100.", "HSE06 search for a lower electronic state in our DFT code, 6 runs (76 atoms): 46 to 103 s each on one H100.", "r²SCAN+rVV10 search for a lower electronic state in our DFT code, 7 runs (76 atoms): 412 to 780 s each on 16 vCPUs (AMD EPYC 9755).", "screened hybrid single point in our DFT code (75 atoms): 23 s on one H200.", "screened hybrid single point with a search for a lower electronic state in our DFT code, 5 runs (76 atoms): 38 to 185 s each on one H100.", "rev-vdW-DF2 single point in our DFT code (75 atoms): 33 s on 16 vCPUs (AMD EPYC).", "rev-vdW-DF2 relaxation with a search for a lower electronic state in our DFT code, 5 runs (76 atoms): 161 to 448 s each on 16 vCPUs (AMD EPYC 9755).", "r²SCAN+rVV10 spin–orbit single point in our DFT code (75 atoms): 12 s on one H100.", "r²SCAN+rVV10 spin–orbit single point with a search for a lower electronic state in our DFT code, 5 runs (76 atoms): 24 to 37 s each on one H100."]}